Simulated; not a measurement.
{"material": "amorphous Hf₀.₉Si₀.₁O₂ on Ge", "family": "amorphous insulators on silicon, germanium and other cubic channels", "design": {"channel": "Ge", "host": "Hf", "guest": "Si", "share": 0.1, "nitrogen": 0}, "what": "one cell of amorphous Hf₀.₉Si₀.₁O₂", "formula": "Hf30O66Si3", "method": "Quenched from the melt with the learned potential PET-MAD, which also gave the vibrations, and relaxed with its cell in r²SCAN (our DFT code). The gap with vibrations is from one snapshot, so its difference from the gap at rest is noisy. A gap is at Γ. It passes over one filled level for every 20 anions, and up to as many empty ones that are spread over fewer than ten atoms. The optical permittivity is from r²SCAN in VASP.", "check_against_measurements": {"summary": "This method failed its check, against internal photoemission from one group on 12 channels and photoemission from seven groups on silicon. Between channels, a change in the insulator's conduction edge over the channel's valence edge was 0.68 eV off (root mean square), where 0.5 was allowed and predicting no change gives 0.70. A change of insulator was 0.69 eV off for electrons, against 0.64, and 0.87 for holes, against 0.92. Without silica, both were about twice as far off as predicting no change. Against internal photoemission, the conduction edges of insulators other than silica lay 0.5 eV too low on silicon, on average, and 0.5 eV too high on germanium. Barriers for holes were 0.7 eV too high on average, and Al₂O₃'s and HfO₂'s on silicon 0.9 to 2.3 eV too high. Nine of the alloy channels weren't compared, SiGe among them. The channel's gap, which the barrier for electrons subtracts, is unchecked, as are the density, the permittivity and the bonds.", "properties": {}}, "caveats": ["By our own rule, a cell is partly crystallised if its cations' strongest Bragg peak is over half a perfect crystal's. Glassy ones have 0.15 to 0.4 of it, and some lie between.", "The hybrid's gaps of these glasses can miss those of real films by about 2 eV either way. Silica's is 9.9 eV against a measured 8.9 (Afanas'ev and Stesmans, 2000)."], "quench_ps": 13.8, "partly_crystallised": false, "density_g_cm3": 8.348, "optical_permittivity_zz": 3.948, "gap_ev": {"r2scan": 4.609, "hse06": 5.704, "dielectric_dependent_pbe0": 6.496, "dielectric_dependent_pbe0_with_vibrations": 6.187}, "cations": {"Hf": {"anions_around": 6.267, "median_bond_angstrom": 2.102}, "Si": {"anions_around": 4.0, "median_bond_angstrom": 1.627}}, "largest_force_left_ev_angstrom": 0.03, "structure_from_learned_potential": {"lattice_angstrom": [[10.911, 0.0, 0.0], [0.0, 10.911, 0.0], [0.0, 0.0, 10.911]], "sites_fractional": [["O", 0.0044, 0.3709, 0.5989], ["Hf", 0.0369, 0.9282, 0.9665], ["O", 0.7978, 0.6134, 0.0636], ["O", 0.0497, 0.4332, 0.3706], ["Hf", 0.7557, 0.6799, 0.531], ["Si", 0.9271, 0.6488, 0.1295], ["O", 0.0655, 0.0856, 0.8486], ["Hf", 0.2224, 0.6878, 0.8307], ["O", 0.892, 0.8128, 0.4932], ["O", 0.9061, 0.7052, 0.2634], ["Hf", 0.0664, 0.2602, 0.4651], ["O", 0.1131, 0.7185, 0.5116], ["O", 0.2091, 0.548, 0.9572], ["O", 0.1362, 0.0395, 0.0817], ["O", 0.9831, 0.3692, 0.8333], ["Hf", 0.757, 0.1716, 0.5655], ["Hf", 0.1961, 0.0759, 0.7157], ["Hf", 0.0172, 0.8154, 0.3561], ["O", 0.8404, 0.2047, 0.7296], ["Hf", 0.2882, 0.1614, 0.0134], ["O", 0.1174, 0.2795, 0.0214], ["O", 0.3335, 0.067, 0.8636], ["O", 0.3353, 0.3419, 0.9464], ["Hf", 0.0853, 0.3757, 0.1931], ["O", 0.1563, 0.1344, 0.5527], ["O", 0.1805, 0.9344, 0.3901], ["O", 0.4607, 0.2278, 0.7229], ["O", 0.681, 0.3741, 0.821], ["O", 0.6226, 0.8065, 0.4508], ["O", 0.7203, 0.3554, 0.5745], ["O", 0.9966, 0.2141, 0.2594], ["O", 0.4847, 0.2677, 0.309], ["Hf", 0.7333, 0.4629, 0.9743], ["O", 0.9668, 0.7578, 0.03], ["O", 0.6357, 0.6576, 0.8914], ["O", 0.7179, 0.8603, 0.9724], ["O", 0.0557, 0.6647, 0.7601], ["O", 0.4888, 0.4963, 0.3057], ["O", 0.9146, 0.1538, 0.4808], ["Si", 0.2731, 0.6735, 0.3019], ["Hf", 0.5431, 0.79, 0.0052], ["Hf", 0.9243, 0.2056, 0.8981], ["Hf", 0.4888, 0.0252, 0.7508], ["O", 0.5946, 0.7231, 0.1653], ["O", 0.6105, 0.0305, 0.5945], ["O", 0.1488, 0.7312, 0.2545], ["Hf", 0.5032, 0.1109, 0.2171], ["O", 0.0057, 0.522, 0.1275], ["Hf", 0.3531, 0.3685, 0.6601], ["Hf", 0.1033, 0.524, 0.5343], ["O", 0.3351, 0.7243, 0.6809], ["O", 0.2058, 0.24, 0.3212], ["O", 0.2099, 0.4994, 0.7068], ["O", 0.4625, 0.3861, 0.5124], ["O", 0.6062, 0.618, 0.6164], ["O", 0.8767, 0.0539, 0.0], ["O", 0.6869, 0.5689, 0.3904], ["Hf", 0.9797, 0.793, 0.6608], ["Hf", 0.5241, 0.2988, 0.8836], ["O", 0.7931, 0.7525, 0.701], ["O", 0.4788, 0.195, 0.0422], ["O", 0.2204, 0.2624, 0.7521], ["Hf", 0.6156, 0.3927, 0.4108], ["O", 0.529, 0.9596, 0.0752], ["O", 0.723, 0.2456, 0.3768], ["O", 0.9325, 0.8746, 0.8229], ["O", 0.2675, 0.4206, 0.18], ["Hf", 0.8503, 0.4207, 0.6992], ["Si", 0.6165, 0.9565, 0.4572], ["O", 0.5112, 0.0006, 0.3658], ["O", 0.3656, 0.6499, 0.187], ["O", 0.5489, 0.4451, 0.0198], ["O", 0.3239, 0.087, 0.1851], ["O", 0.5153, 0.8565, 0.8118], ["Hf", 0.506, 0.6554, 0.7554], ["O", 0.7498, 0.0118, 0.424], ["Hf", 0.8396, 0.1167, 0.2977], ["O", 0.8377, 0.5462, 0.8375], ["Hf", 0.5375, 0.6738, 0.3212], ["O", 0.8186, 0.307, 0.0174], ["O", 0.9028, 0.5704, 0.5769], ["O", 0.3674, 0.7563, 0.3927], ["O", 0.3517, 0.9841, 0.6286], ["O", 0.2532, 0.5554, 0.3922], ["Hf", 0.3737, 0.5142, 0.0496], ["Hf", 0.3377, 0.3816, 0.3569], ["Hf", 0.8195, 0.7274, 0.8857], ["Hf", 0.6906, 0.036, 0.0076], ["O", 0.1846, 0.8439, 0.906], ["Hf", 0.2664, 0.8451, 0.5395], ["O", 0.4496, 0.4768, 0.7759], ["O", 0.1262, 0.9083, 0.6524], ["O", 0.6178, 0.1175, 0.8609], ["O", 0.4025, 0.673, 0.9387], ["O", 0.9723, 0.9768, 0.2736], ["Hf", 0.1586, 0.3944, 0.8646], ["O", 0.6964, 0.1017, 0.1804], ["Hf", 0.1499, 0.0669, 0.2624], ["O", 0.2289, 0.3695, 0.515]]}, "structure_after_r2scan": {"lattice_angstrom": [[10.934, 0.191, 0.037], [0.191, 10.868, 0.011], [0.037, 0.011, 10.876]], "sites_fractional": [["O", 0.0063, 0.3679, 0.6023], ["Hf", 0.034, 0.9304, 0.9703], ["O", 0.8057, 0.6118, 0.0615], ["O", 0.0488, 0.4332, 0.3739], ["Hf", 0.7595, 0.683, 0.5297], ["Si", 0.93, 0.6514, 0.1305], ["O", 0.0583, 0.0907, 0.8525], ["Hf", 0.2189, 0.6857, 0.8281], ["O", 0.8907, 0.8185, 0.4947], ["O", 0.9062, 0.7097, 0.2646], ["Hf", 0.0668, 0.2571, 0.468], ["O", 0.1112, 0.7206, 0.5169], ["O", 0.2062, 0.5485, 0.9562], ["O", 0.1417, 0.0377, 0.078], ["O", 0.9781, 0.3575, 0.8357], ["Hf", 0.7587, 0.1689, 0.5559], ["Hf", 0.1947, 0.0747, 0.7238], ["Hf", 0.0153, 0.8203, 0.3561], ["O", 0.839, 0.196, 0.7182], ["Hf", 0.292, 0.1629, 0.0128], ["O", 0.1309, 0.2833, 0.0288], ["O", 0.3364, 0.0641, 0.8632], ["O", 0.3382, 0.3435, 0.9422], ["Hf", 0.0911, 0.3756, 0.1963], ["O", 0.159, 0.1347, 0.56], ["O", 0.1754, 0.9374, 0.3912], ["O", 0.4615, 0.225, 0.7251], ["O", 0.6888, 0.3659, 0.824], ["O", 0.6254, 0.8089, 0.4478], ["O", 0.7199, 0.3544, 0.5737], ["O", 0.0004, 0.2143, 0.2546], ["O", 0.4886, 0.2688, 0.3107], ["Hf", 0.7297, 0.4678, 0.9743], ["O", 0.9681, 0.76, 0.0312], ["O", 0.637, 0.6517, 0.892], ["O", 0.7155, 0.8524, 0.9727], ["O", 0.0447, 0.6717, 0.7704], ["O", 0.4868, 0.5002, 0.3151], ["O", 0.9179, 0.149, 0.4717], ["Si", 0.2736, 0.6732, 0.3017], ["Hf", 0.54, 0.7855, 0.0042], ["Hf", 0.9038, 0.2009, 0.8915], ["Hf", 0.4904, 0.0232, 0.7476], ["O", 0.5944, 0.7144, 0.1625], ["O", 0.6131, 0.0298, 0.5913], ["O", 0.1489, 0.7354, 0.2555], ["Hf", 0.5024, 0.1123, 0.2185], ["O", 0.0152, 0.5264, 0.1302], ["Hf", 0.3517, 0.3682, 0.6641], ["Hf", 0.1004, 0.5241, 0.5327], ["O", 0.3347, 0.7222, 0.6798], ["O", 0.2061, 0.2411, 0.3239], ["O", 0.2042, 0.5019, 0.7106], ["O", 0.4624, 0.3832, 0.5168], ["O", 0.615, 0.6177, 0.6189], ["O", 0.8709, 0.0539, 0.0066], ["O", 0.6885, 0.5702, 0.3909], ["Hf", 0.9783, 0.8028, 0.663], ["Hf", 0.5281, 0.297, 0.8832], ["O", 0.7947, 0.7562, 0.7006], ["O", 0.4819, 0.1928, 0.0403], ["O", 0.2194, 0.2617, 0.7572], ["Hf", 0.6164, 0.397, 0.4141], ["O", 0.5261, 0.955, 0.0781], ["O", 0.7302, 0.2544, 0.3688], ["O", 0.9269, 0.8836, 0.8256], ["O", 0.2726, 0.4204, 0.1829], ["Hf", 0.849, 0.4185, 0.6961], ["Si", 0.6186, 0.9593, 0.4532], ["O", 0.5076, 0.0022, 0.367], ["O", 0.3645, 0.6491, 0.1848], ["O", 0.5472, 0.4439, 0.0184], ["O", 0.3243, 0.0915, 0.185], ["O", 0.5159, 0.8533, 0.8104], ["Hf", 0.5072, 0.6538, 0.7551], ["O", 0.7478, 0.0173, 0.4137], ["Hf", 0.8415, 0.1213, 0.2855], ["O", 0.8363, 0.5432, 0.8326], ["Hf", 0.5387, 0.6746, 0.3215], ["O", 0.8186, 0.312, 0.0242], ["O", 0.9043, 0.5684, 0.5745], ["O", 0.3653, 0.7545, 0.3929], ["O", 0.3527, 0.9807, 0.6298], ["O", 0.2502, 0.556, 0.3928], ["Hf", 0.3699, 0.5132, 0.0467], ["Hf", 0.339, 0.3803, 0.3613], ["Hf", 0.8258, 0.7256, 0.8832], ["Hf", 0.6854, 0.0273, 0.0095], ["O", 0.181, 0.8467, 0.8995], ["Hf", 0.2643, 0.8467, 0.5405], ["O", 0.4522, 0.4763, 0.7732], ["O", 0.125, 0.9124, 0.6544], ["O", 0.6223, 0.1117, 0.8595], ["O", 0.3997, 0.673, 0.9364], ["O", 0.9731, 0.9773, 0.2632], ["Hf", 0.151, 0.3926, 0.8683], ["O", 0.6915, 0.0998, 0.1797], ["Hf", 0.1502, 0.0684, 0.2581], ["O", 0.2297, 0.3681, 0.5185]]}, "run_times": ["r²SCAN and HSE06 on the channel's crystal in our DFT code (8 atoms): 44 s on 16 vCPUs (Intel Xeon).", "melt, quench and vibrations of the glass with PET-MAD, 6 runs (99 atoms): 1,576 to 2,757 s each on 4 vCPUs (AMD EPYC).", "r²SCAN relaxation of the glass in our DFT code, 6 runs (99 atoms): 158 to 299 s each on 16 vCPUs (AMD EPYC, Intel Xeon).", "levels of the glass in our DFT code, once with HSE06 and twice with dielectric-dependent PBE0, 6 runs (99 atoms): 419 to 753 s each on 16 vCPUs (AMD EPYC, Intel Xeon).", "melt and quench of the insulator on the channel with PET-MAD, 10 runs (227 atoms): 468 to 1,348 s each on 16 vCPUs (AMD EPYC, Intel Xeon).", "r²SCAN relaxation of the stack in our DFT code, 10 runs (227 atoms): 313 to 645 s each on 16 vCPUs (AMD EPYC, Intel Xeon)."]}